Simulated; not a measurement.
{"formula": "GaCrS3", "space_group": "C2/c", "property": "band gap and magnetic moments under pressure", "method": {"name": "r²SCAN, from cells of slightly less and more volume with the shape and atoms relaxed, at 0 K", "program": "dft", "known_error": "In our tests of r²SCAN on nine mostly stiff crystals without moments, the gap's dE/d ln V was on average 1.0 eV from the measured one and its dE/dP 7 meV per GPa, though a soft crystal's error per GPa can be many times that, and those tests say nothing of a magnet's slopes."}, "notes": ["The remaining notes are on the crystal's structure and ground state.", "r²SCAN can choose the wrong magnetic order, or give one to a crystal that really has none."], "caution": "Some of these results are doubtful; see the notes after them.", "values": {"gap_slope_with_pressure_meV_per_GPa": null, "gap_slope_with_log_volume_eV": null, "least_direct_gap_slope_with_log_volume_eV": -1.2, "log_moment_slope_with_log_volume": 0.39, "hydrostatic_bulk_modulus_GPa": 84.3}, "structure": {"cell": {"a": 11.558, "b": 10.629, "c": 6.221, "beta": 100.23}, "sites": [["Ga", "8f", 0.1822, 0.0939, 0.2981], ["Cr", "4e", 0, 0.4107, 0.25], ["Cr", "4e", 0, 0.7571, 0.25], ["S", "8f", 0.1097, 0.4129, 0.6215], ["S", "8f", 0.122, 0.267, 0.1023], ["S", "8f", 0.1273, 0.0899, 0.6276]], "relaxed_in": "r²SCAN", "starting_structure": "a calculated one from the Alexandria database"}, "ground_state": {"method": "r²SCAN", "program": "dft", "energy_above_hull_meV_per_atom": 43, "band_gap_eV": 1.26, "magnetic_order": "antiferromagnetic"}, "notes_on_the_results": {"notes": ["With 2% less and more volume (steps of 0.02 in ln V), and the shape and atoms relaxed, in the same magnetic order, the pressure changes by +1.76 and −1.62 GPa, which is a bulk modulus of 84.3 GPa. Each 1% of volume changes a by 0.39%, b by 0.31% and c by 0.31%, and the angles too.", "The r²SCAN gap changes by −11 meV when squeezed and by −39 meV when stretched. Those make no single slope. The squeezed side alone gives a dE/d ln V of 0.57 eV and the stretched side −1.95, and neither counts as a result.", "The least direct gap changes by +23 meV when squeezed and by −26 meV when stretched, so its dE/d ln V is −1.20 eV and its dE/dP is 14.3 meV per GPa.", "The integral of the spin density's size, which is 0.68 μB per atom, changes by −0.76% when squeezed and by +0.78% when stretched, so d ln m/d ln V is 0.39.", "The remaining notes are on the crystal's structure and ground state.", "The crystal lies 43 meV per atom above another structure of this formula, one built by analogy with a form of GaCrSe₃, in space group Pnma.", "Without a U, the gap in r²SCAN of a compound with moments on an open d shell can be several times too narrow."]}, "run_times": {"this_property": ["r²SCAN relaxation in a fixed cell, 9 runs (40 atoms, 60 k-points, spin-polarised): from 41 s (3 steps) to 3.8 min (5 steps) on 16 vCPUs, summing to 20 min.", "r²SCAN single point with band energies, 3 runs (40 atoms, 60 k-points, spin-polarised): from 70 s (bands at 36 k-points) to 2.3 min (bands at 48 k-points) on 16 vCPUs (Intel Xeon), summing to 4.6 min.", "Together these used 6.6 vCPU-hours."]}}